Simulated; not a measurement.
{"formula": "Mg4AuGe", "space_group": "P4/mmm", "property": "Mössbauer parameters", "of": {"nucleus": "197Au"}, "method": {"name": "r²SCAN", "program": "dft", "known_error": "Those of linear gold(I) were 11 to 38% too small, and those of square-planar gold(III) up to 1.9 mm/s off, most of all where the measured one is near zero."}, "notes": ["Spin–orbit coupling is left out, which can move the gradients at and beside Au. In our tests it moved some heavy elements' by next to nothing, and Bi's in Bi₂Se₃ by over half.", "The line was fitted to shifts from −1.47 to +2.45 mm/s, so one outside that range may be further off."], "values": {"sites": {"Au": {"isomer_shift_mm_per_s": null, "quadrupole_splitting_mm_per_s": -0.76, "Vzz_1e21_V_per_m2": -7.15, "asymmetry": 0, "Vzz_axis": "along c"}}}, "structure": {"cell": {"a": 4.493, "c": 6.456}, "sites": [["Mg", "4i", 0, 0.5, 0.2478], ["Au", "1a", 0, 0, 0], ["Ge", "1d", 0.5, 0.5, 0.5]], "relaxed_in": "r²SCAN", "starting_structure": "a calculated one from the Alexandria database"}, "ground_state": {"method": "r²SCAN", "program": "dft", "energy_above_hull_meV_per_atom": 66, "magnetic_order": "none"}, "notes_on_the_results": {"notes": ["The parameters are for atoms at rest. Velocities are for the γ ray of 77.3 keV. The splitting has the sign of eQVzz, for the ground level's tabulated quadrupole moment Q of +547 mb (Stone, IAEA, INDC(NDS)-0833, 2021).", "At Au the isomer shift comes out as +6.16 mm/s.", "By Löwdin's projections in the DFT code, Au's d orbitals hold 9.85 electrons, and dxy + dx²−y² − (dxz + dyz)/2 − dz² is 0.00, with z along the axis of Vzz. These counts move charge from anions to cations, so they compare only between sites with like neighbours, and to about 0.03 electron. A positive imbalance makes Vzz more positive, but uneven p orbitals, which aren't counted, often outweigh it.", "The isomer shift is against a source in Pt, from the density at the nucleus by a straight line that is fitted to the measured shifts of 12 sites. It misses those by nearly a fifth of their range, so the shift isn't given as a value."]}, "run_times": {"this_property": ["r²SCAN single point with electric field gradients (6 atoms, 2,916 k-points): 28 s on 4 vCPUs (Intel Xeon).", "r²SCAN single point with electric field gradients on a coarser k-mesh as a check (6 atoms, 1,372 k-points): 20 s on 4 vCPUs (Intel Xeon).", "r²SCAN single point (6 atoms, 640 k-points): 13 s on 4 vCPUs (AMD EPYC).", "Together these used 4.1 vCPU-minutes."]}}